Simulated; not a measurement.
{"formula": "Hg4CdF12", "space_group": "I4/mmm", "property": "plasma frequency and Fermi velocity", "method": {"name": "r²SCAN", "program": "The DFT code and BoltzTraP2 26.3.1", "known_error": "In our tests on 28 metals, its plasma frequencies missed the measured ones by 13% in the median and were mostly too high, most of all in the magnets Fe and FeSn, at 1.7 and 2.6 times the measured."}, "notes": ["BoltzTraP2 interpolated the bands from 180 irreducible k-points. The sums over the Fermi surface are at 300 K, without spin–orbit coupling. The plasma frequency is Drude's, unscreened. All electrons are taken to have one mean free path λ, which isn't calculated. Correlations that make electrons heavier are left out."], "caution": "The crystal's structure or ground state is in some doubt; see the notes after the results.", "values": {"plasma_frequency_eV": 2.3, "rms_fermi_velocity_1e5_m_per_s": 3.3, "resistivity_times_mean_free_path_1e-16_ohm_m2": 32.6, "lowest_plasma_frequency_eV": 1.75, "highest_plasma_frequency_eV": 3.12, "resistivity_times_mean_free_path_along_best_axis_1e-16_ohm_m2": 20.1, "resistivity_times_mean_free_path_along_worst_axis_1e-16_ohm_m2": 47.4}, "structure": {"cell": {"a": 8.596, "c": 8.166}, "sites": [["Hg", "8f", 0.25, 0.25, 0.25], ["Cd", "2a", 0, 0, 0], ["F", "8h", 0.3005, 0.3005, 0], ["F", "16n", 0, 0.2224, 0.1706]], "relaxed_in": "r²SCAN", "starting_structure": "a calculated one from the Alexandria database"}, "ground_state": {"method": "r²SCAN", "program": "dft", "energy_above_hull_meV_per_atom": 64, "magnetic_order": "none"}, "notes_on_the_results": {"notes": ["The plasma frequency is 1.75 eV in the ab plane and 3.12 along c, with a root mean square of 2.30. On their own k-mesh, these sums have 0.33 states per eV and atom at the Fermi level.", "The resistivity times λ is 47.4 × 10⁻¹⁶ Ω m² in the ab plane and 20.1 along c, with a harmonic mean of 32.6.", "The remaining notes are on the crystal's structure and ground state.", "The ground state's Fermi level lies about 0.6 eV below a gap of about 1.6 eV, with 2 holes between them for every 17 atoms.", "By the formula's charges, there are holes on its Hg or its anions, which r²SCAN may spread too far. So the real crystal may have moments or a gap, as most other salts with such holes do in our calculations."]}, "run_times": {"this_property": ["r²SCAN single point with band energies, 5 runs (17 atoms, 192 k-points): from 8 s (bands at 75 k-points) to 34 s (bands at 320 k-points) on 16 vCPUs, summing to 98 s.", "BoltzTraP2, band interpolation and Boltzmann transport, 3 runs (17 atoms, 4 bands): from 2 s (36 irreducible k-points) to 3 s (180 irreducible k-points) on 4 vCPUs (AMD EPYC), summing to 7 s.", "Together these used 27 vCPU-minutes."]}}